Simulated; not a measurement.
{"formula": "MgO", "space_group": "P6_3/mmc", "property": "elastic stiffness", "method": {"name": "r²SCAN, from the stresses under strains of about 1% with the atoms relaxed, at 0 K", "program": "dft", "known_error": "In our tests of r²SCAN on semiconductors and insulators without moments, the bulk modulus was typically 6% from the measured one (167 crystals), and the shear modulus 4%, mostly too high (57)."}, "notes": ["The constants are the independent ones, in Voigt's notation, with x along a and y in the plane of a and b.", "The first three moduli are a polycrystal's, as Hill's means of Reuss's and Voigt's bounds, and they give the sound speeds and the Debye temperature. The hydrostatic bulk modulus is a single crystal's, in the limit of zero pressure. The minimum conductivity is Cahill's estimate of what vibrations alone would carry in the same solid fully disordered, at high temperature, and isn't the crystal's.", "An elastically stable crystal can still have unstable vibrations.", "The remaining notes are on the crystal's structure and ground state.", "The gap in r²SCAN is typically 20 to 30% too narrow, by our tests."], "structure": {"cell": {"a": 2.965, "c": 29.46}, "sites": [["Mg", "2a", 0, 0, 0], ["Mg", "2b", 0, 0, 0.25], ["Mg", "4f", "1/3", "2/3", 0.0825], ["Mg", "4f", "1/3", "2/3", 0.6649], ["O", "4e", 0, 0, 0.1237], ["O", "4f", "1/3", "2/3", 0.2061], ["O", "4f", "1/3", "2/3", 0.5412]], "relaxed_in": "r²SCAN", "starting_structure": "a calculated one from the Alexandria database"}, "values": {"bulk_modulus_GPa": 165, "shear_modulus_GPa": 104, "young_modulus_GPa": 258, "poisson_ratio": 0.24, "elastically_stable": true, "elastic_constants_GPa": {"C11": 354, "C12": 81.8, "C13": 54.4, "C33": 397, "C44": 62.2}, "density_g_per_cm3": 3.58, "hydrostatic_bulk_modulus_GPa": 165, "bulk_modulus_bounds_GPa": [165, 165], "shear_modulus_bounds_GPa": [94.8, 113], "universal_anisotropy_index": 0.97, "bulk_over_shear_modulus": 1.59, "young_moduli_along_x_y_z_GPa": [331, 331, 384], "linear_compressibilities_along_x_y_z_per_TPa": [2.05, 2.05, 1.96], "longitudinal_sound_speed_km_per_s": 9.21, "transverse_sound_speed_km_per_s": 5.39, "mean_sound_speed_km_per_s": 5.98, "debye_temperature_K": 845, "minimum_lattice_thermal_conductivity_W_per_m_K": 2.5}, "measured": ["Measured on MgO (Fm-3m): Debye temperature 945 K (300 K, from elastic constants).", "Measured on MgO (Fm-3m): Debye temperature 946 K (limit as T approaches 0 K).", "Measured on MgO (Fm-3m): Debye temperature 946 K (calorimetric, low-temperature limit).", "Measured on MgO (phase not stated): Poisson's ratio 0.18 (zero pressure).", "Measured on MgO (rock salt, Fm-3m): Poisson's ratio 0.18 (293 K).", "Measured on MgO (Fm-3m): Poisson's ratio 0.18 (298 K).", "Measured on MgO (Fm-3m): Young's modulus 310 GPa (ceramic, typical value).", "Measured on MgO (cubic, Fm-3m): Young's modulus 300 GPa (polycrystal, 293 K).", "Measured on MgO (Fm-3m): Young's modulus 310 GPa (ceramic, 298 K).", "Measured on MgO (NaCl-type cubic, Fm-3m): bulk modulus 160 GPa (powder, 300 K, synchrotron XRD in diamond-anvil cell).", "Measured on MgO (phase not stated): bulk modulus 160 GPa (single crystal, adiabatic, Birch-Murnaghan fit, shock-wave Hugoniot).", "Measured on MgO (rocksalt, Fm-3m): bulk modulus 161.6 GPa (single crystal, ultrasonic resonance).", "Measured on MgO (periclase, Fm-3m): density 3.6 g/cm³ (298 K).", "Measured on MgO (Fm-3m): density 3.5 g/cm³ (theoretical density).", "Measured on MgO (Fm-3m): longitudinal speed of sound 9.32 km/s (293 K).", "Measured on MgO (Fm-3m): longitudinal speed of sound 9.661 km/s.", "Measured on MgO (Fm-3m): longitudinal speed of sound 9.771 km/s (polycrystal, 99.95% dense, 295 K, ultrasonic interferometry).", "Measured on MgO (periclase, Fm-3m): shear modulus 130 GPa (298 K).", "Measured on MgO (Fm-3m): shear modulus 131 GPa.", "Measured on MgO (rock salt, Fm-3m): transverse speed of sound 6.04 km/s (293 K, Hill average of single-crystal constants, resonance).", "Measured on MgO (periclase, Fm-3m): transverse speed of sound 6.01 km/s (298 K, isotropic average from elastic moduli).", "Measured on MgO (rock salt, Fm-3m): transverse speed of sound 6.046 km/s (298 K, Hill average from single-crystal constants, ultrasonic pulse)."], "ground_state": {"method": "r²SCAN", "program": "dft", "energy_above_hull_meV_per_atom": 44, "magnetic_order": "none"}, "notes_on_the_results": {"notes": ["The remaining notes are on the crystal's structure and ground state.", "The crystal lies 44 meV per atom above another structure of this formula, a measured one (COD 9006768) in space group Fm-3m."]}, "run_times": {"this_property": ["r²SCAN relaxation in a fixed cell for the elastic constants, 5 runs (24 atoms, 100 k-points): from 7 s (1 step) to 33 s (6 steps) on 16 vCPUs (AMD EPYC), summing to 76 s."]}}